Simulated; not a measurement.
{"formula": "Y2Mg3Ga4", "space_group": "Cmce", "property": "electric field gradients and quadrupole couplings", "method": {"name": "r²SCAN", "program": "dft", "known_error": "In our tests on 74 crystals, 83 quadrupole couplings of various elements lay typically 10% from the measured ones, and within 25% four times in five, though small ones can be far off."}, "notes": ["The gradients are for atoms at rest. Vzz is the tensor's principal value of largest size. A coupling is the size of eQVzz/h, for the isotope's tabulated quadrupole moment Q (Stone, IAEA, INDC(NDS)-0833, 2021). A site's number counts its element's sites in the structure's order."], "caution": "Some of these results are doubtful; see the notes after them.", "values": {"sites": {"Y": {"Vzz_1e21_V_per_m2": 6.55, "asymmetry": 0.22}, "Mg1": {"Vzz_1e21_V_per_m2": 0.3, "asymmetry": 0.16, "isotope": "25Mg", "quadrupole_coupling_size_MHz": 1.44, "highest_NQR_line_MHz": 0.43}, "Mg2": {"Vzz_1e21_V_per_m2": 1.33, "asymmetry": 0.06, "isotope": "25Mg", "quadrupole_coupling_size_MHz": 6.42, "highest_NQR_line_MHz": 1.92}, "Ga1": {"Vzz_1e21_V_per_m2": 6.58, "asymmetry": 0.71, "Vzz_axis": "at 40° to its shortest bond (to Mg)", "isotope": "69Ga", "quadrupole_coupling_size_MHz": 27.2, "highest_NQR_line_MHz": 14.7}, "Ga2": {"Vzz_1e21_V_per_m2": 4.38, "asymmetry": 0.54, "Vzz_axis": "at 42° to its shortest bond (to Mg)", "isotope": "69Ga", "quadrupole_coupling_size_MHz": 18.1, "highest_NQR_line_MHz": 9.48}}}, "structure": {"cell": {"a": 6.006, "b": 16.431, "c": 7.614}, "sites": [["Y", "8f", 0, 0.0979, 0.4011], ["Mg", "4a", 0, 0, 0], ["Mg", "8e", 0.25, 0.2652, 0.25], ["Ga", "8e", 0.25, 0.4338, 0.25], ["Ga", "8f", 0, 0.1646, 0.0203]], "relaxed_in": "r²SCAN", "starting_structure": "a calculated one from the Alexandria database"}, "ground_state": {"method": "r²SCAN", "program": "dft", "energy_above_hull_meV_per_atom": 113, "magnetic_order": "none"}, "notes_on_the_results": {"notes": ["By Löwdin's projections, Ga1's p orbital along the axis of Vzz holds 0.73 electrons, and the two across it 0.97 each on average; Ga2's p orbital along the axis of Vzz holds 0.88 electrons, and the two across it 1.04 each on average. These counts move charge from anions to cations, so they compare only between sites with like neighbours, and to about 0.03 electron. In our tests such counts followed large changes of a gradient, but not always those of about 10%.", "At Y, Mg1 and Mg2, a coarser mesh of k-points may change the gradient by up to a quarter, or by 0.04 × 10²¹ V/m² where it is small."]}, "run_times": {"this_property": ["r²SCAN single point with electric field gradients, 2 runs (18 atoms): 13 s (540 k-points) and 17 s (240 k-points) on 16 vCPUs.", "r²SCAN single point (18 atoms, 240 k-points): 34 s on 16 vCPUs (Intel Xeon).", "Together these used 17 vCPU-minutes."]}}